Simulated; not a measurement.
{"formula": "Fe2Zn5", "space_group": "P4/mbm", "property": "magnetic ground state among collinear orders", "method": {"name": "r²SCAN", "program": "dft", "known_error": "On metals of V to Ni other than oxides and halides in our tests, it told rightly whether a magnet has a net moment or is an antiferromagnet in 82 of 96, made strong magnets' net moments 14% too large on average, and gave moments to 13 of 22 that have no magnetic order. Its competing phases and elements may have used any of our builds. Put on one zero, their energies agreed within 0.13 meV per atom in nine of ten, but about one magnetic run in fifty ended in another state."}, "notes": ["The moments are spins alone, and a site's is that within a sphere whose radius is about 0.4 of its atom's shortest bond.", "A label such as Zn1 counts that element's sites, in the structure's order.", "r²SCAN puts the magnetic metals Cr, Fe and Co too low in energy beside many of their compounds, so one that has been made can seem unstable, most of all where that element is among its competing phases.", "Plain r²SCAN's moments in the antiferromagnetic metals that we tested were about right where the measured ones are large, but 1 to 2 μB too high where those are about 2 μB or less. Plain r²SCAN also gives moments, small or large, to many metals that have no magnetic order."], "caution": "Some of these results are doubtful; see the notes after them.", "structure": {"cell": {"a": 8.698, "c": 2.565}, "sites": [["Fe", "4g", 0.1848, 0.6848, 0], ["Zn", "2c", 0, 0.5, 0.5], ["Zn", "8j", 0.058, 0.2085, 0.5]], "relaxed_in": "r²SCAN", "starting_structure": "a calculated one from the Alexandria database"}, "values": {"magnetic_order": "antiferromagnetic", "kind_of_order_is_decided_in_this_method": true, "net_moment_μB_per_formula_unit": 0.0, "site_moments_μB": {"Fe": [2.57, -2.57], "Zn1": [0.06, -0.06]}, "list_of_orders": [{"order": "the ground state's order (spins opposed in none of the Fe–Fe pairs at 2.55 Å, 4/5 at 4.50 Å and none at 6.37 Å)", "energy_meV_per_magnetic_atom": -35}, {"order": "spins opposed in none of the Fe–Fe pairs at 2.55 Å, 3/5 at 4.50 Å and none at 6.37 Å", "energy_meV_per_magnetic_atom": -28}, {"order": "spins opposed in none of the Fe–Fe pairs at 2.55 Å, 2/5 at 4.50 Å and all at 6.37 Å", "energy_meV_per_magnetic_atom": -25}, {"order": "spins opposed in none of the Fe–Fe pairs at 2.55 Å, 3/5 at 4.50 Å and all at 6.37 Å", "energy_meV_per_magnetic_atom": -22}, {"order": "parallel spins", "energy_meV_per_magnetic_atom": 0}, {"order": "spins opposed in all of the Fe–Fe pairs at 2.55 Å, 3/5 at 4.50 Å and none at 6.37 Å", "energy_meV_per_magnetic_atom": 265}]}, "ground_state": {"method": "r²SCAN", "program": "dft", "energy_above_hull_meV_per_atom": 50}, "notes_on_the_results": {"notes": ["By their coarse meshes of k-points, the list's energies can be several meV off.", "Spins are parallel out to 2.57 Å, and opposed in all of the Fe–Fe pairs at 4.49 Å and in none at 4.55 Å. The spins form (100) layers 1.1 to 3.2 Å apart, two up and two down.", "This is the lowest state found from 12 collinear starts. The list's distances and energies, per Fe, are from rougher runs with fewer k-points, on the structure relaxed from parallel spins. With the two compared states relaxed and with the full k-points, this state lies 33 meV per Fe below parallel spins. The list leaves out further states, from −15.8 up."]}}